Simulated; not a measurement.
{"formula": "Tl2TeI6", "space_group": "P2_1/c", "property": "the gap in a hybrid whose exact exchange follows the crystal's screening at every distance", "method": {"name": "a range-separated dielectric-dependent hybrid, starting from the crystal as relaxed in r²SCAN+rVV10", "program": "dft", "run_in": "DD-RSH-CAM with spin–orbit coupling", "in_general": "DD-RSH-CAM (Chen et al., 2018, Phys. Rev. Materials 2, 073803) has full exact exchange at short range, and at long range a share 1/ε∞, by r²SCAN. Elements beyond Ni bring spin–orbit coupling, except beside some lanthanides. Zero-point motion is omitted. On 37 semiconductors without O or Cu, at measured cells, its mean error was 0.16 eV, and plain HSE06's 0.22. Many oxides' gaps are 0.5 to 1 eV too wide. The DFT code gives the permittivity, the screening and the levels. Our own scripts fit the range, and find the band edges, taking levels between the k-mesh's points from a like hybrid of shorter range."}, "structure": {"cell": {"a": 7.682, "b": 8.34, "c": 13.541, "beta": 123.75}, "sites": [["Tl", "4e", 0.2903, 0.096, 0.753], ["Te", "2a", 0, 0, 0], ["I", "4e", 0.1619, 0.0061, 0.2553], ["I", "4e", 0.2266, 0.6947, 0.0394], ["I", "4e", 0.3616, 0.1917, 0.0443]], "relaxed_in": "r²SCAN+rVV10", "starting_structure": "a measured one from the Crystallography Open Database"}, "values": {"band_gap_by_DD-RSH-CAM_in_eV": 2.16, "excess_of_the_least_direct_gap_over_the_band_gap_by_DD-RSH-CAM_in_eV": 0.07, "electronic_permittivity_by_r²SCAN": 6.77, "inverse_range_of_the_screening_in_Å⁻¹": 1.12}, "notes_on_the_results": {"notes": ["The DFT code calculated the crystal as relaxed in r²SCAN+rVV10, with no atom moved, and made its orbitals self-consistent in the dielectric-dependent hybrid DD-RSH-CAM. Here its share of exact exchange falls from 100% at short range to 14.8% at long range, and the rest is PBE's. The share is half way down when two electrons are 0.43 Å apart.", "The share at long range is the inverse of the electronic permittivity, which by perturbation theory in r²SCAN is 6.77, the mean of the principal values 6.68, 6.78 and 6.87.", "The inverse range, μ = 1.12 Å⁻¹, is fitted to the screening, as calculated at 1646 wavevectors in the random-phase approximation on r²SCAN's bands.", "Band gap in DD-RSH-CAM, with spin–orbit coupling: 2.16 eV, indirect, from a point near k = (0.06, 0.17, −0.25) to the zone-boundary point k = (0.5, 0, 0). The least direct gap is 2.23 eV, at the zone-boundary point k = (0.5, 0, 0). Without the coupling the band gap is 2.37 eV. The change that the coupling makes was found on a coarser k-mesh. Here k is in the reciprocal axes of the conventional cell."]}, "run_times": {"this_calculation": ["r²SCAN DFPT permittivity and Born charges with their ground state (18 atoms, 24 k-points, further k-points of its own for the field's response): 72 s on 16 vCPUs (Intel Xeon).", "RPA@r²SCAN dielectric matrix at one q-point with its ground state (18 atoms, 1 k-point, 3,009 empty bands, 100 eV screening cutoff): 85 s on 16 vCPUs (AMD EPYC).", "DD-RSH-CAM single point (18 atoms, 18 k-points): 2.4 min on 32 vCPUs (Intel Xeon).", "DD-RSH-CAM single point (18 atoms, 6 k-points): 7.3 min on 16 vCPUs (Intel Xeon).", "DD-RSH-CAM's screened stand-in single point with band energies (18 atoms, 18 k-points, bands at 8 k-points): 4.7 min on 32 vCPUs (AMD EPYC).", "DD-RSH-CAM's screened stand-in single point with band energies (18 atoms, 6 k-points, bands at 8 k-points): 6.7 min on 16 vCPUs (Intel Xeon).", "r²SCAN+SOC single point with band energies (18 atoms, 12 k-points, with a search for the band edges over many further k-points): 70 s on 16 vCPUs (Intel Xeon).", "DD-RSH-CAM+SOC single point (18 atoms, 6 k-points): 9.6 min on 32 vCPUs (AMD EPYC).", "DD-RSH-CAM's screened stand-in+SOC single point with band energies (18 atoms, 6 k-points, bands at 3 k-points): 14 min on 32 vCPUs (AMD EPYC).", "Together these used 21 vCPU-hours."]}}